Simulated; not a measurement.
{"material": "amorphous Si₇₉B₂₁ oxynitride with 24% N", "family": "silicate glasses and oxynitrides", "design": {"base": "Si", "second": "B", "second_percent": 21, "third": null, "third_percent": 0, "fourth": null, "fourth_percent": 0, "nitrogen": 24}, "nominal_atomic_percent": {"B": 7.8, "N": 15.08, "O": 47.77, "Si": 29.35}, "method": "One cell of this glass, which learned potentials quenched from the melt and DFT then relaxed. One cell's values scatter about the glass's. Springs kept the hot anions from pairing. So fast a quench leaves more disorder than a real glass has, and the composition may really crystallise or unmix. VASP then calculated the cells in r²SCAN+rVV10 at one k-point, without spin. A cell counts as relaxed if no force is over 0.15 eV/Å. A learned potential proposes how the ions follow a strain or a field, and directions in which it slides are pinned. That can leave one cell's modulus a fifth too high. The moduli are Voigt's averages, an upper bound. Neighbours are counted within 1.32 times the cation's usual distance to its three nearest anions, and their means are over the cations. The mean bond length averages each kind of bond's median. The formation energy is from the elements' crystals and molecules, whose runs had their own cutoff and k-meshes, with no correction. The electrons' responses are plain r²SCAN's. The spectrum is of independent electrons on a finer mesh, with the empty bands raised by HSE06's shift. Tauc's line is fitted where α is 30,000 to 200,000 per cm, and no gap is given where it ends well below the cells' lowest transitions. The index is at 633 nm, from ε∞ in a finite field, with that spectrum's dispersion.", "check_against_measurements": {"summary": "Against measurements on dense films and bulk glasses of oxides and oxynitrides, this method's mean error, and its root-mean-square error in a change, were: density 1% low and 5% (45 cases); Young's modulus 18% low and 21% (29 cases); index 1% high and 3% (34 cases); dielectric constant κ 3% low and 37% (76 cases); Tauc gap 13% low and 23% (31 cases, and 1 with no value). Over amorphous materials of all sorts, they were 1% high and 2% for 50 bond lengths, and 1% high and 13% for 53 coordination numbers. No formation energy or thermal conductivity was compared.", "properties": {"density": {"bar": "met", "least_change_taken_as_resolved": "12%"}, "Young's modulus": {"bar": "missed, with an error in a change of 21% (23% among films), against a bar of 11% and 64% for predicting no change", "least_change_taken_as_resolved": "26%"}, "refractive index": {"bar": "missed, with an error in a change of 4.1% among films, against a bar of 3.5% and 19% for predicting no change", "least_change_taken_as_resolved": "7%"}, "dielectric constant κ": {"bar": "missed, with an error in a change of 37% (45% among films), against a bar of 15% and 90% for predicting no change", "least_change_taken_as_resolved": "57%"}, "Tauc gap": {"bar": "missed, with an error in a change of 23%, against a bar of 9% and 39% for predicting no change", "least_change_taken_as_resolved": "26%"}, "mean bond length": {"bar": "missed, with an error in a change of 2.7% among films, against a bar of 2% and 22% for predicting no change", "least_change_taken_as_resolved": "4%"}, "mean coordination number": {"bar": "missed, with an error in a change of 13% (15% among films), against a bar of 10% and 69% for predicting no change", "least_change_taken_as_resolved": "17%"}}}, "caution": "Some of these results are doubtful; see the notes after them.", "atoms_in_the_cell": {"B": 8, "N": 16, "O": 50, "Si": 31}, "density_g_per_cm3": 2.247, "youngs_modulus_gpa": 85.238, "mean_coordination": 3.744, "mean_bond_length_angstrom": 1.609, "formation_energy_ev_per_atom": -2.317, "static_dielectric_constant": 4.502, "refractive_index": 1.573, "tauc_gap_ev": 5.701, "bulk_modulus_gpa": 56.12, "shear_modulus_gpa": 34.181, "electronic_dielectric_constant": 2.434, "hse06_gap_between_levels_at_gamma_ev": 3.057, "failures": [], "structure_from_the_learned_potential": {"cubic_cell_side_angstrom": 11.349, "positions_angstrom": {"B": [[9.143, 3.326, 0.795], [0.071, 4.036, 6.192], [4.003, 7.297, 7.094], [0.184, 3.293, 1.669], [5.486, 9.652, 3.141], [10.386, 1.198, 1.217], [7.77, 4.528, 0.12], [8.871, 8.347, 5.907]], "N": [[7.262, 4.633, 9.938], [1.79, 8.389, 4.334], [6.892, 5.71, 0.747], [5.236, 9.902, 1.678], [0.911, 3.646, 7.225], [4.407, 7.118, 1.323], [3.115, 8.457, 10.681], [8.267, 7.732, 4.989], [3.424, 8.179, 6.149], [2.326, 9.25, 1.74], [6.514, 2.228, 3.329], [7.729, 3.001, 0.733], [4.166, 0.327, 9.864], [2.529, 5.491, 10.981], [4.436, 8.777, 3.545], [10.306, 2.579, 1.258]], "O": [[5.098, 6.514, 6.848], [5.685, 2.419, 9.756], [9.156, 7.002, 2.535], [7.446, 5.035, 6.462], [0.478, 3.93, 4.836], [10.999, 10.545, 8.219], [1.822, 1.558, 4.748], [6.561, 10.155, 3.779], [10.306, 8.091, 9.032], [0.563, 4.457, 1.067], [10.456, 11.337, 1.116], [6.757, 1.192, 5.868], [9.463, 9.029, 6.822], [9.556, 8.084, 0.278], [10.108, 4.605, 6.308], [0.707, 10.749, 3.696], [10.727, 1.78, 8.483], [9.208, 4.585, 0.288], [8.547, 2.852, 5.195], [1.87, 1.465, 8.872], [5.53, 4.177, 7.928], [8.533, 0.51, 3.995], [11.181, 8.646, 2.368], [1.867, 10.971, 10.919], [4.955, 4.365, 11.22], [8.842, 0.364, 7.309], [11.281, 6.257, 10.536], [3.367, 7.371, 8.325], [0.682, 8.412, 6.977], [3.242, 2.554, 11.105], [0.963, 2.713, 2.6], [5.457, 1.287, 0.751], [1.918, 10.552, 5.987], [4.985, 6.609, 10.122], [5.157, 4.433, 5.282], [6.38, 0.102, 8.135], [0.782, 3.657, 9.951], [8.722, 9.561, 2.398], [3.578, 6.248, 4.209], [11.067, 0.6, 5.989], [7.361, 0.25, 1.647], [5.011, 9.325, 8.818], [8.493, 5.164, 4.121], [0.523, 8.789, 10.974], [5.005, 4.806, 2.611], [6.574, 6.839, 3.17], [3.012, 3.704, 3.895], [2.52, 10.055, 8.604], [6.464, 10.638, 10.623], [7.601, 2.488, 8.089]], "Si": [[10.77, 9.009, 7.805], [6.057, 5.535, 10.66], [4.198, 4.762, 4.026], [1.865, 8.931, 5.985], [3.426, 7.816, 4.488], [6.618, 3.456, 8.91], [1.137, 9.298, 3.053], [1.016, 0.218, 5.089], [0.788, 4.971, 10.892], [3.427, 4.131, 11.144], [7.532, 1.769, 4.546], [3.485, 8.809, 9.047], [5.527, 10.774, 9.277], [6.069, 11.001, 0.773], [3.97, 8.707, 1.887], [10.428, 0.549, 7.49], [9.678, 8.356, 1.879], [5.831, 5.075, 6.601], [2.477, 0.111, 9.482], [8.116, 6.682, 3.724], [7.405, 1.059, 7.334], [1.886, 9.433, 0.1], [7.906, 10.739, 3.057], [1.566, 3.016, 4.097], [3.699, 6.911, 11.115], [8.697, 4.426, 5.554], [10.716, 7.774, 10.553], [0.741, 2.72, 8.542], [4.623, 1.717, 10.674], [6.842, 2.055, 1.775], [5.779, 6.102, 1.972]]}}, "structure_relaxed_by_dft": {"cubic_cell_side_angstrom": 11.355, "positions_angstrom": {"B": [[9.158, 3.322, 0.769], [0.065, 4.007, 6.175], [4.013, 7.297, 7.122], [0.19, 3.286, 1.628], [5.485, 9.658, 3.151], [10.4, 1.186, 1.174], [7.774, 4.539, 0.121], [8.867, 8.354, 5.89]], "N": [[7.262, 4.63, 9.945], [1.814, 8.39, 4.353], [6.873, 5.695, 0.747], [5.23, 9.916, 1.684], [0.925, 3.592, 7.175], [4.414, 7.12, 1.327], [3.128, 8.48, 10.704], [8.159, 7.776, 5.018], [3.448, 8.18, 6.169], [2.324, 9.254, 1.757], [6.506, 2.222, 3.321], [7.744, 2.991, 0.729], [4.176, 0.341, 9.86], [2.524, 5.524, 10.987], [4.448, 8.771, 3.55], [10.328, 2.571, 1.208]], "O": [[5.099, 6.499, 6.884], [5.728, 2.401, 9.789], [9.109, 7.038, 2.562], [7.446, 5.036, 6.497], [0.429, 3.901, 4.8], [11.008, 10.559, 8.219], [1.815, 1.54, 4.707], [6.571, 10.167, 3.774], [10.298, 8.129, 9.041], [0.551, 4.465, 1.04], [10.472, 11.33, 1.072], [6.753, 1.194, 5.87], [9.546, 9.024, 6.755], [9.566, 8.107, 0.291], [10.114, 4.586, 6.33], [0.678, 10.72, 3.715], [10.736, 1.79, 8.487], [9.216, 4.597, 0.283], [8.531, 2.868, 5.203], [1.866, 1.471, 8.889], [5.52, 4.149, 7.937], [8.536, 0.533, 3.999], [11.193, 8.611, 2.387], [1.885, 10.992, 10.941], [4.927, 4.367, 11.181], [8.854, 0.365, 7.295], [11.281, 6.285, 10.528], [3.362, 7.386, 8.35], [0.73, 8.419, 7.027], [3.259, 2.548, 11.141], [0.98, 2.718, 2.563], [5.457, 1.289, 0.764], [1.926, 10.56, 5.993], [4.998, 6.63, 10.133], [5.166, 4.431, 5.283], [6.406, 0.09, 8.143], [0.824, 3.695, 9.923], [8.763, 9.6, 2.412], [3.591, 6.245, 4.217], [11.083, 0.607, 5.992], [7.369, 0.249, 1.646], [5.014, 9.337, 8.832], [8.501, 5.2, 4.166], [0.532, 8.807, 10.973], [4.976, 4.781, 2.598], [6.542, 6.798, 3.198], [2.996, 3.703, 3.927], [2.522, 10.073, 8.617], [6.47, 10.65, 10.635], [7.612, 2.482, 8.09]], "Si": [[10.797, 9.02, 7.804], [6.045, 5.524, 10.658], [4.195, 4.75, 4.03], [1.893, 8.935, 6.004], [3.449, 7.81, 4.509], [6.628, 3.448, 8.916], [1.141, 9.278, 3.069], [1.016, 0.206, 5.086], [0.792, 5.003, 10.882], [3.396, 4.137, 11.122], [7.52, 1.784, 4.547], [3.486, 8.825, 9.066], [5.537, 10.787, 9.284], [6.069, 11.008, 0.779], [3.977, 8.71, 1.893], [10.438, 0.558, 7.489], [9.682, 8.366, 1.897], [5.823, 5.062, 6.621], [2.485, 0.122, 9.496], [8.081, 6.703, 3.759], [7.412, 1.056, 7.331], [1.892, 9.449, 0.114], [7.916, 10.758, 3.068], [1.549, 3.006, 4.074], [3.707, 6.926, 11.125], [8.694, 4.434, 5.582], [10.718, 7.802, 10.561], [0.751, 2.725, 8.53], [4.635, 1.724, 10.687], [6.852, 2.052, 1.771], [5.763, 6.086, 1.976]]}}, "notes_on_the_results": {"known_limit": "Over the 6 cells of amorphous Si₇₉B₂₁ oxynitride with 24% N, 7 of the 47 B atoms have only two neighbours. The learned potential's fast quench often leaves such atoms, so boron's coordination here, and the properties that depend on it, needn't be a real glass's."}, "run_times": ["melt and quench on the learned potential PET-MAD-S 1.6 (with VASP's single points, to correct its pressure), 6 runs (97 to 105 atoms): 6,856 to 9,056 s each on 4 vCPUs (AMD EPYC).", "r²SCAN+rVV10 relaxation in VASP, 6 runs (97 to 105 atoms): 267 to 543 s each on 16 vCPUs (AMD EPYC, Intel Xeon).", "r²SCAN response to a field in VASP, 4 runs (97 to 105 atoms): 976 to 1,589 s each on 16 vCPUs (AMD EPYC, Intel Xeon).", "r²SCAN response to a field in VASP (again, by damped steps, as the Born charges had missed their sum rule), 2 runs (102 to 105 atoms): 1,677 to 2,331 s each on 16 vCPUs (AMD EPYC).", "r²SCAN+rVV10 force constants in VASP, 4 runs (97 to 105 atoms): 441 to 507 s each on 16 vCPUs (AMD EPYC, Intel Xeon).", "r²SCAN+rVV10 elastic constants in VASP, 6 runs (97 to 105 atoms): 582 to 1,439 s each on 16 vCPUs (AMD EPYC, Intel Xeon).", "HSE06 levels in VASP, 4 runs (97 to 105 atoms): 99 to 274 s each on 16 vCPUs (AMD EPYC, Intel Xeon).", "r²SCAN optical spectrum in VASP, 4 runs (97 to 105 atoms): 324 to 706 s each on 16 vCPUs (AMD EPYC, Intel Xeon)."]}